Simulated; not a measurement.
{"series": "Ions by the loss of NMe2 from ZrFₙ(NMe2), in the gas", "what_changes": "the number of F ligands, n", "about": "These values are gathered from the members' own records, and the series may have further members that aren't given here. A pair of members is compared in the methods that have both. The methods disagree on it if two put it in opposite orders, each by more than any stated margin, and it's otherwise too close to tell if one is within that margin. Signs are counted likewise. A percentage is null where the mean size is within the margin. Agreement between methods doesn't show that they're right.", "quantities": [{"quantity": "the threshold at 0 K of dissociative attachment, with the electron on what is lost, in eV", "methods_and_checks": ["A threshold is the least energy that an electron has to bring for the parts at rest, with no barrier or resonance calculated, and a negative one means that the step gives out energy. Single points in PySCF, in a triple-zeta basis with diffuse functions (quadruple zeta for CCSD(T)), on ωB97X-D3(BJ) structures, with a shared spin–orbit shift and, unless the value is vertical, zero-point energy. A member may never have been made. Each ion has the lowest form that any start reached. Other isomers weren't searched for, and may lie lower. Thresholds of attachment aren't checked against measurements."], "members": [{"member": "e⁻ + Zr(NMe2) → Zr + NMe2⁻", "note": "The methods disagree on the spin of Zr(NMe2): the quartet is lower in r²SCAN-D4, by up to 0.06 eV. The relaxed Zr(NMe2) is taken as the doublet in every method. One determinant may give only part of the spin–orbit lowering of the free Zr, so thresholds that produce it may be too high.", "ωB97M-V": 2.96, "PBE0-D3(BJ)": 3.11, "r²SCAN-D4": 3.01, "B2GP-PLYP-D3(BJ)": 3.08, "CCSD(T)": 3.12}, {"member": "e⁻ + ZrF(NMe2) → ZrF + NMe2⁻", "note": "The methods disagree on the spin of ZrF(NMe2): the singlet is lower in ωB97M-V, by up to 0.04 eV. The relaxed ZrF(NMe2) is taken as the triplet in every method. The methods disagree on the spin of ZrF: the quartet is lower in PBE0-D3(BJ) and r²SCAN-D4, by up to 0.18 eV. The relaxed ZrF is taken as the doublet in every method. Its own record has more doubts.", "ωB97M-V": 3.2, "PBE0-D3(BJ)": 3.59, "r²SCAN-D4": 3.45, "B2GP-PLYP-D3(BJ)": 3.45, "CCSD(T)": 3.23}, {"member": "e⁻ + ZrF2(NMe2) → ZrF2 + NMe2⁻", "note": "The singlet of ZrF2 lies too close to its triplet to be sure of its spin.", "ωB97M-V": 3.65, "PBE0-D3(BJ)": 3.64, "r²SCAN-D4": 3.58, "B2GP-PLYP-D3(BJ)": 3.79, "CCSD(T)": 3.75}, {"member": "e⁻ + ZrF3(NMe2) → ZrF3 + NMe2⁻", "ωB97M-V": 3.38, "PBE0-D3(BJ)": 3.36, "r²SCAN-D4": 3.28, "B2GP-PLYP-D3(BJ)": 3.5, "CCSD(T)": 3.45}], "agreement": {"margin": 0.05, "all methods": {"on_each_member's_sign": {"agree": 4, "disagree": 0}, "on_each_pair's_order": {"agree": 4, "disagree": 1, "too_close_to_tell": 1}}, "PBE0-D3(BJ) against ωB97M-V": {"on_each_member's_sign": {"agree": 4, "disagree": 0}, "on_each_pair's_order": {"agree": 4, "disagree": 1, "too_close_to_tell": 1}, "mean_difference": 0.127, "mean_absolute_difference_as_percent_of_the_mean_size": 4.3, "mean_absolute_difference_in_changes_between_members_as_percent_of_their_mean_size": 61.8}, "r²SCAN-D4 against ωB97M-V": {"on_each_member's_sign": {"agree": 4, "disagree": 0}, "on_each_pair's_order": {"agree": 5, "disagree": 1}, "mean_difference": 0.0325, "mean_absolute_difference_as_percent_of_the_mean_size": 3.6, "mean_absolute_difference_in_changes_between_members_as_percent_of_their_mean_size": 52.0}, "B2GP-PLYP-D3(BJ) against ωB97M-V": {"on_each_member's_sign": {"agree": 4, "disagree": 0}, "on_each_pair's_order": {"agree": 5, "disagree": 0, "too_close_to_tell": 1}, "mean_difference": 0.158, "mean_absolute_difference_as_percent_of_the_mean_size": 4.8, "mean_absolute_difference_in_changes_between_members_as_percent_of_their_mean_size": 18.2}, "CCSD(T) against ωB97M-V": {"on_each_member's_sign": {"agree": 4, "disagree": 0}, "on_each_pair's_order": {"agree": 6, "disagree": 0}, "mean_difference": 0.09, "mean_absolute_difference_as_percent_of_the_mean_size": 2.7, "mean_absolute_difference_in_changes_between_members_as_percent_of_their_mean_size": 18.7}}}, {"quantity": "the threshold at 0 K of dissociative ionisation, in eV", "methods_and_checks": ["A threshold is the least energy that an electron has to bring for the parts at rest, with no barrier or resonance calculated, and a negative one means that the step gives out energy. Single points in PySCF, in a triple-zeta basis with diffuse functions (quadruple zeta for CCSD(T)), on ωB97X-D3(BJ) structures, with a shared spin–orbit shift and, unless the value is vertical, zero-point energy. A member may never have been made. Each ion has the lowest form that any start reached. Other isomers weren't searched for, and may lie lower. The check that follows covers only the members that are marked as within it. On 16 measured thresholds of dissociative ionisation (of halomethanes, three hydrides and three carbonyls), ωB97M-V is off by a mean of 0.25 eV (2.1%), which passes the limit of 3% that was set beforehand, as do its trends."], "members": [{"member": "e⁻ + Zr(NMe2) → Zr⁺ + NMe2 + 2 e⁻", "note": "The methods disagree on the spin of Zr(NMe2): the quartet is lower in r²SCAN-D4, by up to 0.06 eV. The relaxed Zr(NMe2) is taken as the doublet in every method. One determinant may give only part of the spin–orbit lowering of the free Zr⁺, so thresholds that produce it may be too high.", "ωB97M-V": 9.98, "PBE0-D3(BJ)": 9.83, "r²SCAN-D4": 9.77, "B2GP-PLYP-D3(BJ)": 10.06, "CCSD(T)": 10.25}, {"member": "e⁻ + ZrF(NMe2) → ZrF⁺ + NMe2 + 2 e⁻", "note": "The methods disagree on the spin of ZrF(NMe2): the singlet is lower in ωB97M-V, by up to 0.04 eV. The relaxed ZrF(NMe2) is taken as the triplet in every method.", "ωB97M-V": 10.43, "PBE0-D3(BJ)": 10.54, "r²SCAN-D4": 10.49, "B2GP-PLYP-D3(BJ)": 10.61, "CCSD(T)": 10.64}, {"member": "e⁻ + ZrF3(NMe2) → ZrF3⁺ + NMe2 + 2 e⁻", "ωB97M-V": 11.73, "PBE0-D3(BJ)": 11.67, "r²SCAN-D4": 11.53, "B2GP-PLYP-D3(BJ)": 11.9, "CCSD(T)": 11.9}], "agreement": {"margin": 0.05, "all methods": {"on_each_member's_sign": {"agree": 3, "disagree": 0}, "on_each_pair's_order": {"agree": 3, "disagree": 0}}, "PBE0-D3(BJ) against ωB97M-V": {"on_each_member's_sign": {"agree": 3, "disagree": 0}, "on_each_pair's_order": {"agree": 3, "disagree": 0}, "mean_difference": -0.0333, "mean_absolute_difference_as_percent_of_the_mean_size": 1.0, "mean_absolute_difference_in_changes_between_members_as_percent_of_their_mean_size": 14.9}, "r²SCAN-D4 against ωB97M-V": {"on_each_member's_sign": {"agree": 3, "disagree": 0}, "on_each_pair's_order": {"agree": 3, "disagree": 0}, "mean_difference": -0.117, "mean_absolute_difference_as_percent_of_the_mean_size": 1.5, "mean_absolute_difference_in_changes_between_members_as_percent_of_their_mean_size": 15.4}, "B2GP-PLYP-D3(BJ) against ωB97M-V": {"on_each_member's_sign": {"agree": 3, "disagree": 0}, "on_each_pair's_order": {"agree": 3, "disagree": 0}, "mean_difference": 0.143, "mean_absolute_difference_as_percent_of_the_mean_size": 1.3, "mean_absolute_difference_in_changes_between_members_as_percent_of_their_mean_size": 5.7}, "CCSD(T) against ωB97M-V": {"on_each_member's_sign": {"agree": 3, "disagree": 0}, "on_each_pair's_order": {"agree": 3, "disagree": 0}, "mean_difference": 0.217, "mean_absolute_difference_as_percent_of_the_mean_size": 2.0, "mean_absolute_difference_in_changes_between_members_as_percent_of_their_mean_size": 5.7}}}, {"quantity": "the threshold at 0 K of dissociative attachment, with the electron on what remains, in eV", "methods_and_checks": ["A threshold is the least energy that an electron has to bring for the parts at rest, with no barrier or resonance calculated, and a negative one means that the step gives out energy. Single points in PySCF, in a triple-zeta basis with diffuse functions (quadruple zeta for CCSD(T)), on ωB97X-D3(BJ) structures, with a shared spin–orbit shift and, unless the value is vertical, zero-point energy. A member may never have been made. Each ion has the lowest form that any start reached. Other isomers weren't searched for, and may lie lower. Thresholds of attachment aren't checked against measurements."], "members": [{"member": "e⁻ + Zr(NMe2) → Zr⁻ + NMe2", "note": "The methods disagree on the spin of Zr(NMe2): the quartet is lower in r²SCAN-D4, by up to 0.06 eV. The relaxed Zr(NMe2) is taken as the doublet in every method. One determinant may give only part of the spin–orbit lowering of the free Zr⁻, so thresholds that produce it may be too high.", "ωB97M-V": 3.13, "PBE0-D3(BJ)": 2.9, "r²SCAN-D4": 2.74, "B2GP-PLYP-D3(BJ)": 3.35, "CCSD(T)": 3.32}, {"member": "e⁻ + ZrF(NMe2) → ZrF⁻ + NMe2", "note": "The methods disagree on the spin of ZrF(NMe2): the singlet is lower in ωB97M-V, by up to 0.04 eV. The relaxed ZrF(NMe2) is taken as the triplet in every method. In the reference determinant of B2GP-PLYP-D3(BJ), ZrF⁻ is a mixture of spins (⟨S²⟩ is 2.21, against 2.00 for a pure triplet), which makes B2GP-PLYP-D3(BJ) less sure.", "ωB97M-V": 2.88, "PBE0-D3(BJ)": 3.0, "r²SCAN-D4": 3.0, "B2GP-PLYP-D3(BJ)": 3.2, "CCSD(T)": 2.96}, {"member": "e⁻ + ZrF3(NMe2) → ZrF3⁻ + NMe2", "ωB97M-V": 2.83, "PBE0-D3(BJ)": 2.86, "r²SCAN-D4": 2.85, "B2GP-PLYP-D3(BJ)": 2.95, "CCSD(T)": 2.84}], "agreement": {"margin": 0.05, "all methods": {"on_each_member's_sign": {"agree": 3, "disagree": 0}, "on_each_pair's_order": {"agree": 0, "disagree": 2, "too_close_to_tell": 1}}, "PBE0-D3(BJ) against ωB97M-V": {"on_each_member's_sign": {"agree": 3, "disagree": 0}, "on_each_pair's_order": {"agree": 0, "disagree": 1, "too_close_to_tell": 2}, "mean_difference": -0.0267, "mean_absolute_difference_as_percent_of_the_mean_size": 4.3, "mean_absolute_difference_in_changes_between_members_as_percent_of_their_mean_size": 116.7}, "r²SCAN-D4 against ωB97M-V": {"on_each_member's_sign": {"agree": 3, "disagree": 0}, "on_each_pair's_order": {"agree": 0, "disagree": 2, "too_close_to_tell": 1}, "mean_difference": -0.0833, "mean_absolute_difference_as_percent_of_the_mean_size": 6.0, "mean_absolute_difference_in_changes_between_members_as_percent_of_their_mean_size": 170.0}, "B2GP-PLYP-D3(BJ) against ωB97M-V": {"on_each_member's_sign": {"agree": 3, "disagree": 0}, "on_each_pair's_order": {"agree": 2, "disagree": 0, "too_close_to_tell": 1}, "mean_difference": 0.22, "mean_absolute_difference_as_percent_of_the_mean_size": 7.5, "mean_absolute_difference_in_changes_between_members_as_percent_of_their_mean_size": 66.7}, "CCSD(T) against ωB97M-V": {"on_each_member's_sign": {"agree": 3, "disagree": 0}, "on_each_pair's_order": {"agree": 2, "disagree": 0, "too_close_to_tell": 1}, "mean_difference": 0.0933, "mean_absolute_difference_as_percent_of_the_mean_size": 3.2, "mean_absolute_difference_in_changes_between_members_as_percent_of_their_mean_size": 60.0}}}]}